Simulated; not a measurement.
{"formula": "Sr3SeO6", "space_group": "R-3", "property": "spin–orbit splittings at the band edges", "method": {"name": "r²SCAN with spin–orbit coupling", "program": "dft", "known_error": "In our tests on 11 semiconductors with no atom heavier than tellurium, r²SCAN's split-off energies were typically 5% under the measured ones (in Carrier and Wei, arXiv:cond-mat/0403409), while its gaps are usually too narrow, and its spin splittings have had only one test against measurement (Sakano et al., arXiv:1205.3005)."}, "notes": ["The bands, and so the gap, were made self-consistent with spin–orbit coupling, with no atom moved.", "The crystal has an inversion, which with time reversal keeps every level twofold, so no band's spins are split.", "Coordinates of k are in the reciprocal axes of the conventional cell.", "The remaining notes are on the crystal's structure and ground state.", "The crystal lies 30 meV per atom above another structure of this formula, one built by analogy with a form of Sr₃WO₆, in space group Cc.", "The gap in r²SCAN is typically 20 to 30% too narrow, by our tests."], "values": {"r²SCAN_gap_without_the_coupling_eV": 3.57, "r²SCAN_gap_with_the_coupling_eV": 3.57, "valence_top_at": "zone-boundary point k = (0.5, 0, 0.5)", "conduction_bottom_at": "Γ", "valence_spin_splitting_meV": 0, "valence_spin_splitting_coefficient_α_eV_Å": 0, "conduction_spin_splitting_meV": 0, "conduction_spin_splitting_coefficient_α_eV_Å": 0}, "structure": {"cell": {"a": 5.89, "c": 13.82}, "sites": [["Sr", "3a", 0, 0, 0], ["Sr", "6c", 0, 0, 0.2571], ["Se", "3b", 0, 0, 0.5], ["O", "18f", 0.0551, 0.4578, 0.2422]], "relaxed_in": "r²SCAN", "starting_structure": "a calculated one, made by putting other elements into a structure from the Materials Project or the Crystallography Open Database and relaxing it with the learned potential PET-OMat"}, "ground_state": {"method": "r²SCAN", "program": "dft", "energy_above_hull_meV_per_atom": 30, "magnetic_order": "none"}, "notes_on_the_results": {"notes": ["Without the coupling, neither edge is a threefold level that lies clear of the other bands, so no split-off energy is given."]}, "run_times": {"this_property": ["r²SCAN+SOC single point with band energies (10 atoms, 4×4×4 k-mesh, with a search for the band edges over many further k-points): 7 s on 16 vCPUs (AMD EPYC)."]}}